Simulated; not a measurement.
{"formula": "Cu4Au5Zn", "space_group": "P4/mmm", "property": "plasma frequency and Fermi velocity", "method": {"name": "r²SCAN", "program": "The DFT code and BoltzTraP2 26.3.1", "known_error": "In our tests on 28 metals, its plasma frequencies missed the measured ones by 13% in the median and were mostly too high, most of all in the magnets Fe and FeSn, at 1.7 and 2.6 times the measured."}, "notes": ["BoltzTraP2 interpolated the bands from 2304 irreducible k-points. The sums over the Fermi surface are at 300 K, without spin–orbit coupling. The plasma frequency is Drude's, unscreened. All electrons are taken to have one mean free path λ, which isn't calculated. Correlations that make electrons heavier are left out."], "values": {"plasma_frequency_eV": 8.15, "rms_fermi_velocity_1e5_m_per_s": 11.5, "resistivity_times_mean_free_path_1e-16_ohm_m2": 8.8, "lowest_plasma_frequency_eV": 7.94, "highest_plasma_frequency_eV": 8.25, "resistivity_times_mean_free_path_along_best_axis_1e-16_ohm_m2": 8.24, "resistivity_times_mean_free_path_along_worst_axis_1e-16_ohm_m2": 10.2}, "structure": {"cell": {"a": 2.942, "c": 17.019}, "sites": [["Cu", "2g", 0, 0, 0.0988], ["Cu", "2g", 0, 0, 0.296], ["Au", "1c", 0.5, 0.5, 0], ["Au", "2h", 0.5, 0.5, 0.1976], ["Au", "2h", 0.5, 0.5, 0.3966], ["Zn", "1b", 0, 0, 0.5]], "relaxed_in": "r²SCAN", "starting_structure": "a calculated one from the Alexandria database"}, "ground_state": {"method": "r²SCAN", "program": "dft", "energy_above_hull_meV_per_atom": 7, "magnetic_order": "none"}, "notes_on_the_results": {"notes": ["The plasma frequency is 8.25 eV in the ab plane and 7.94 along c, with a root mean square of 8.15. On their own k-mesh, these sums have 0.28 states per eV and atom at the Fermi level.", "The resistivity times λ is 8.24 × 10⁻¹⁶ Ω m² in the ab plane and 10.2 along c, with a harmonic mean of 8.80."]}, "run_times": {"this_property": ["r²SCAN single point with band energies (10 atoms, 507 k-points, bands at 63 k-points): 26 s on 4 vCPUs (AMD EPYC).", "r²SCAN single point with band energies, 11 runs (10 atoms, 507 k-points): from 11 s (bands at 156 k-points) to 28 s (bands at 320 k-points) on 16 vCPUs (AMD EPYC), summing to 3.5 min.", "BoltzTraP2, band interpolation and Boltzmann transport, 5 runs (10 atoms, 10 bands): from 28 s (63 irreducible k-points) to 91 s (2,304 irreducible k-points) on 4 vCPUs (AMD EPYC), summing to 3.7 min.", "Together these used 72 vCPU-minutes."]}}